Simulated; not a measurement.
{"formula": "Pd2ZrAl", "space_group": "Fm-3m", "property": "relaxed structure and ground state", "method": {"name": "r²SCAN+D4", "program": "dft", "in_general": "The crystal is relaxed with density functional theory in a plane-wave PAW code, using r²SCAN+D4, with spin. That is r²SCAN, a meta-GGA functional, with the D4 correction for dispersion forces. DFT starts from a learned potential's guess (PET-MAD or PET-OMat) where that lies near the starting structure, and from the starting structure too where the guess goes far. A few collinear magnetic orders are tried wherever a moment survives, and the relaxation keeps the starting symmetry unless such an order lowers it. All this is at 0 K, for perfectly ordered crystals, without zero-point energy, spin–orbit coupling or a Hubbard U. D4 adds an attraction between pairs of atoms, whose strength goes by their elements, their numbers of neighbours and their estimated charges, and a term for triples. For many elements the pairs' strength can change abruptly with the number of neighbours, which put steps of up to 40 meV per atom in the energies of their measured crystals as we scaled the cells. Such steps turned up with Be, Na, Mg, K, Ca, Cr, Mn, Fe, Co, Ni, Rb, Sr, Tc, Ru, Pd, In, Sn, Cs, Ba, Eu, Re, Os, Tl and Pb, though seldom with some of them. Smaller ones, of up to about 7 meV per atom, also turned up with some of the other elements, most often Mo and W."}, "notes": ["The dispersion term of r²SCAN+D4 can change abruptly with an atom's number of neighbours. As we scaled measured crystals' cells, this put steps of up to 23 meV per atom in the energies of some with Pd. We didn't check this crystal or its elements' references for such a step. One could make its cell and energy wrong."], "structure": {"cell": {"a": 6.408}, "sites": [["Pd", "8c", 0.25, 0.25, 0.25], ["Zr", "4a", 0, 0, 0], ["Al", "4b", 0.5, 0.5, 0.5]], "relaxed_in": "r²SCAN+D4", "starting_structure": "a calculated one from the Materials Project", "before_relaxation": {"space_group": "Fm-3m", "cell": {"a": 6.425}, "sites": [["Pd", "8c", 0.25, 0.25, 0.25], ["Zr", "4a", 0, 0, 0], ["Al", "4b", 0.5, 0.5, 0.5]]}}, "values": {"volume_Å3_per_atom": 16.45, "density_g_per_cm3": 8.36, "formation_energy_eV_per_atom": -0.825, "band_gap_eV": 0.0, "magnetic_order": "none"}, "notes_on_the_results": {"notes": ["Relaxed Pd₂ZrAl: space group Fm-3m, 4 atoms in the primitive cell, 16.45 Å³ per atom, 8.36 g/cm³", "Neighbours: Pd has 4 Zr at 2.77 Å, 4 Al at 2.77 Å and 6 Pd at 3.20 Å. Zr has 8 Pd at 2.77 Å and 6 Al at 3.20 Å. Al has 8 Pd at 2.77 Å and 6 Zr at 3.20 Å.", "Formation energy: −0.825 eV per atom, from fcc Pd (space group Fm-3m, ferromagnetic in r²SCAN+D4, unlike the real metal; the moments lower it by about 10 meV per atom), ω-Zr (space group P6/mmm; r²SCAN+D4 puts this form 13 meV per atom lower than hcp Zr) and fcc Al (space group Fm-3m).", "Magnetism: no moments. No lower state came from starting with parallel or opposed spins.", "Band gap (r²SCAN+D4): none, so it is a metal. The density of states at the Fermi level, averaged over about 0.1 eV, is 0.64 per eV per atom."]}, "run_times": {"this_calculation": ["r²SCAN+D4 single point, 7 runs: from 3 s (4 atoms, 8×8×8 k-mesh, spin-polarised, light settings) to 30 s (8 atoms, 256 k-points, spin-polarised, light settings) on 4 vCPUs, summing to 59 s.", "r²SCAN+D4 relaxation, 2 runs (4 atoms): 3 s (8×8×8 k-mesh, 5 steps) and 7 s (15×15×15 k-mesh, 4 steps) on 4 vCPUs (AMD EPYC).", "r²SCAN+D4 single point with band energies (4 atoms, 9×9×9 k-mesh, bands at 132 k-points): 4 s on 4 vCPUs (AMD EPYC).", "Together these used 4.9 vCPU-minutes."]}}